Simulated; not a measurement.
{"formula": "TiP2O7", "space_group": "P2_1/c", "property": "relaxed structure and formation energy", "method": {"name": "r²SCAN", "program": "dft", "known_error": "On oxides and halides in our tests, it missed measured formation enthalpies by 0.07 eV per atom and volumes by 1% on average. Its competing phases and elements may have used any of our builds. Put on one zero, their energies agreed within 0.13 meV per atom in nine of ten, but about one magnetic run in fifty ended in another state."}, "notes": ["A learned potential took the relaxation's first steps, and DFT finished it. No distortion of lower symmetry was looked for, except any that an order of spins or orbitals brings, so the crystal may be unstable against one.", "The hull is built from a list of measured and predicted phases of these elements, in the same method. Most of those were relaxed by a learned potential and then loosely by DFT, which in a few left the potential's cell as it was.", "In our tests the cohesive energies of 22 transition metals missed by 0.4 eV per atom on average, and a compound carries its elements' errors in proportion.", "A label such as P1 counts that element's sites, in the structure's order.", "The formation energy is relative to ω-Ti (lower in r²SCAN than its usual form), black P (measured enthalpies usually start from red P or else from white P, which lies higher) and O₂ molecules.", "The relaxed crystal is itself among the listed phases, one from the Materials Project.", "In a wide-gap oxide of Ti, V, Nb, Ta, Mo or W, the gap in r²SCAN is typically 0 to 15% below the measured edge of absorption, by our tests."], "values": {"formation_energy_eV_per_atom": -2.681, "energy_above_hull_meV_per_atom": 10, "cohesive_energy_eV_per_atom": 5.82, "band_gap_eV": 3.31, "gap_is_direct": false, "least_direct_gap_eV": 3.34, "density_g_per_cm3": 2.86, "volume_Å3_per_atom": 12.87, "magnetic_order": "none", "dimensions_of_bonding": 3, "is_polar": false, "nearest_neighbours_Å": {"P–O": 1.51, "Ti–O": 1.91}, "neighbours": {"Ti": "6 O at 1.91 to 1.99 Å [TiO₆ octahedron, angles 85 to 95°]", "P1 and P2": "4 O at 1.51 to 1.60 Å", "O1, O2, O3, O4, O5 and O7": "1 P at 1.51 to 1.52 Å and 1 Ti at 1.91 to 1.99 Å (P–O–Ti 135 to 165°)", "O6": "2 P at 1.59 and 1.60 Å (133° apart)"}, "lowest_mixture_of_other_formulas": [{"formula": "TiP4O12", "space_group": "Pbcn", "share_of_atoms": 0.567, "formation_energy_eV_per_atom": -2.438, "structure_is_from": "the Materials Project"}, {"formula": "Ti2O(PO4)2", "space_group": "C2/m", "share_of_atoms": 0.433, "formation_energy_eV_per_atom": -2.845, "structure_is_by_analogy": true}], "energy_above_that_mixture_meV_per_atom": -67}, "measured": ["Measured on TiP2O7 (cubic, Pa-3): density 3.106 g/cm³ (x-ray data)."], "structure": {"cell": {"a": 7.138, "b": 8.155, "c": 9.382, "beta": 109.55}, "sites": [["Ti", "4e", 0.2198, 0.0088, 0.2558], ["P", "4e", 0.18, 0.6973, 0.45], ["P", "4e", 0.4216, 0.2363, 0.5581], ["O", "4e", 0.0492, 0.5788, 0.334], ["O", "4e", 0.1418, 0.6263, 0.8957], ["O", "4e", 0.1666, 0.6724, 0.6057], ["O", "4e", 0.2916, 0.1834, 0.4012], ["O", "4e", 0.3077, 0.1467, 0.1236], ["O", "4e", 0.4019, 0.6547, 0.4598], ["O", "4e", 0.4875, 0.5911, 0.8418]], "relaxed_in": "r²SCAN", "before_relaxation": {"source": "a calculated one from the Materials Project", "space_group": "P2_1/c", "cell": {"a": 7.122, "b": 8.132, "c": 9.381, "beta": 109.6}, "sites": [["Ti", "4e", 0.2198, 0.0083, 0.256], ["P", "4e", 0.1804, 0.6974, 0.451], ["P", "4e", 0.4205, 0.2367, 0.5572], ["O", "4e", 0.0503, 0.5777, 0.3362], ["O", "4e", 0.1409, 0.6265, 0.8958], ["O", "4e", 0.1679, 0.674, 0.6068], ["O", "4e", 0.2896, 0.1846, 0.4005], ["O", "4e", 0.3081, 0.1463, 0.1234], ["O", "4e", 0.4023, 0.6555, 0.4608], ["O", "4e", 0.4887, 0.5906, 0.8437]]}}, "notes_on_the_results": {"notes": ["Through its 6 O, Ti shares corners with 6 P. Through its 4 O, each P shares corners with 3 Ti and 1 P (P–O–P 133°).", "The crystal lies 10 meV per atom above another structure of this formula, one built by analogy with a form of TiAs₂O₇, in space group P2_1/c too but with its atoms arranged differently. That structure has a formation energy of −2.691 eV per atom and 12.9 Å³ per atom, and is listed with 40 atoms in its primitive cell. On its own mesh of k-points, that structure's gap is 3.3 eV in r²SCAN.", "No moments survive from a start with parallel spins.", "The band gap is indirect, from a point near k = (0.48, 0, −0.18) to Γ. The least direct gap lies at the zone-boundary point k = (0.5, 0, 0). Here k is in the reciprocal axes of the conventional cell."]}, "run_times": {"relaxation_and_ground_state": ["The learned potential PET-MAD, first guess at the structure, which DFT may not use (40 atoms): 40 s on 4 vCPUs (AMD EPYC).", "r²SCAN single point, 2 runs (40 atoms): 17 s (24 k-points, spin-polarised) and 17 s (72 k-points) on 16 vCPUs (Intel Xeon).", "r²SCAN relaxation (40 atoms, 24 k-points, 6 steps): 17 s on 16 vCPUs (Intel Xeon).", "r²SCAN single point with band energies, 3 runs (40 atoms, 24 k-points): from 16 s (bands at 28 k-points) to 30 s (bands at 44 k-points) on 16 vCPUs (Intel Xeon), summing to 72 s.", "Together these used 35 vCPU-minutes."]}}